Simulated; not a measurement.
{"formula": "MgSeO3·2H2O", "space_group": "P2_1/c", "property": "Seebeck coefficient against doping and temperature", "of": {"carriers": "holes"}, "method": {"name": "Boltzmann equation at a constant relaxation time, on r²SCAN's bands with spin–orbit coupling", "program": "The DFT code and BoltzTraP2 26.3.1", "known_error": "In our only tests with gaps over 1 eV in r²SCAN, on three oxides and TiCoSb, whose gaps reach 2.2 eV, it fell short of all 14 measured coefficients, typically by a third. Our checks add no k-points between the lines that a note describes, so a value can occasionally be off by several times what they show, above all where many bands cross near an edge, as in a supercell."}, "notes": ["Each mass is that of one parabolic band with as many holes and the same conductivity or Seebeck coefficient.", "The values without an axis are for grains of all orientations side by side. In so low a symmetry the axes are the conductivity's principal ones, which are found anew at each doping and temperature.", "While one sign of carrier conducts, the coefficient depends on how the relaxation time changes with energy, and not on its length. The second set of values has scattering in proportion to the density of states, which in doped crystals missed measurements by more, nearly always falling short, and sometimes had the wrong sign.", "Doping only moves the Fermi level in the static crystal's bands, which is crude at 10²¹ per cm³. Phonon drag and polarons are left out, and whether the crystal can be so doped or so heated isn't calculated.", "The remaining notes are on the crystal's structure and ground state.", "The gap in r²SCAN is typically 20 to 30% too narrow, by our tests."], "caution": "Some of these results are doubtful; see the notes after them.", "structure": {"cell": {"a": 6.476, "b": 8.741, "c": 9.217, "beta": 125.24}, "sites": [["Mg", "4e", 0.1669, 0.1384, 0.0166], ["H", "4e", 0.0764, 0.1291, 0.6416], ["H", "4e", 0.298, 0.0688, 0.6294], ["H", "4e", 0.3137, -0.017, 0.2998], ["H", "4e", 0.435, 0.147, 0.3742], ["Se", "4e", 0.2336, 0.6538, 0.337], ["O", "4e", 0.0908, 0.6715, 0.7632], ["O", "4e", 0.136, 0.5942, 0.4652], ["O", "4e", 0.1607, 0.1422, 0.5818], ["O", "4e", 0.4116, 0.0645, 0.292], ["O", "4e", 0.4622, 0.2014, 0.0044]], "relaxed_in": "r²SCAN", "starting_structure": "a measured one from the Crystallography Open Database"}, "values": {"net_doping_per_cm3": [1e+18, 1e+19, 1e+20, 1e+21], "seebeck_coefficient_microvolt_per_K": {"300 K": [713, 514, 319, 147], "600 K": [810, 612, 414, 220], "900 K": [838, 640, 442, 243]}, "seebeck_coefficient_with_scattering_by_density_of_states_microvolt_per_K": {"300 K": [640, 441, 245, 65], "600 K": [751, 553, 355, 166], "900 K": [806, 608, 410, 216]}, "seebeck_coefficient_by_axis_microvolt_per_K": {"best conducting": {"300 K": [718, 520, 324, 150], "600 K": [800, 601, 403, 207], "900 K": [null, null, null, null]}, "second": {"300 K": [688, 490, 313, 170], "600 K": [843, 644, 447, 254], "900 K": [864, 665, 467, 268]}, "third": {"300 K": [726, 527, 313, 110], "600 K": [790, 591, 394, 203], "900 K": [834, 635, 437, 241]}}, "conductivity_over_relaxation_time_1e18_per_ohm_m_s": {"300 K": [0.0037, 0.037, 0.36, 2.8], "600 K": [0.0019, 0.019, 0.19, 1.7], "900 K": [0.0013, 0.013, 0.13, 1.2]}, "conductivity_over_relaxation_time_by_axis_1e18_per_ohm_m_s": {"best conducting": {"300 K": [0.0061, 0.061, 0.6, 4.8], "600 K": [0.0031, 0.031, 0.3, 2.7], "900 K": [null, null, null, null]}, "second": {"300 K": [0.0026, 0.026, 0.25, 2.0], "600 K": [0.0016, 0.016, 0.16, 1.5], "900 K": [0.0013, 0.013, 0.13, 1.2]}, "third": {"300 K": [0.0025, 0.025, 0.24, 1.6], "600 K": [0.001, 0.01, 0.1, 0.88], "900 K": [0.00068, 0.0068, 0.068, 0.62]}}, "fermi_level_below_the_valence_band_top_eV": {"300 K": [-0.15, -0.09, -0.03, 0.04], "600 K": [-0.38, -0.27, -0.15, -0.02], "900 K": [-0.63, -0.45, -0.27, -0.09]}, "conductivity_mass_in_electron_masses": {"300 K": [7.5, 7.5, 7.8, 10], "600 K": [15, 15, 15, 17], "900 K": [21, 21, 22, 23]}, "seebeck_mass_in_electron_masses": {"300 K": [5.5, 5.5, 5.5, 5.9], "600 K": [5.8, 5.8, 5.8, 5.7], "900 K": [4.8, 4.8, 4.8, 4.6]}, "highest_power_factor_over_relaxation_time_1e10_W_per_m_K2_s": {"300 K": 6.1, "600 K": 8.2, "900 K": 7.2}, "doping_at_that_power_factor_per_cm3": {"300 K": 8e+20, "600 K": 1e+21, "900 K": 1e+21}, "seebeck_coefficient_at_that_power_factor_microvolt_per_K": {"300 K": 164, "600 K": 220, "900 K": 243}, "gap_of_these_bands_eV": 5.33}, "ground_state": {"method": "r²SCAN", "program": "dft", "energy_above_hull_meV_per_atom": 0, "magnetic_order": "none"}, "notes_on_the_results": {"notes": ["The holes are so heavy that they may hop rather than move in bands, which the calculation assumes.", "The bands have a gap of 5.33 eV, against a gap of 5.34 eV without spin–orbit coupling.", "Within 0.3 eV of their top, the valence bands have maxima at Γ (one valley), at the zone-boundary point k = (0.5, 0, 0) (one valley, 0.12 eV lower) and at the zone-boundary point k = (0, 0.5, 0.5) (one valley, 0.13 eV lower). Here k is in the reciprocal axes of the conventional cell. Valleys with a barrier of under 15 meV between them count as one. Where two bands cross, the interpolation can make the crossing look like a valley.", "The sums count the calculated bands' states within 1.2 eV of the band edges, with BoltzTraP2's limit on the Fermi function's argument (fd._FD_XMAX) set to 60. For the second set, our script finds the mean squared velocity at each energy in bins of 0.005 meV, on up to eight randomly shifted k-meshes.", "BoltzTraP2 interpolated the bands from 364 k-points that symmetry leaves distinct, and misses further points near the edges by about 1 meV. The crystal's lattice planes lie up to 8.7 Å apart, so each k-point near a band edge was put on a line of 12 across the zone, at right angles to those planes. As a check, the sums were repeated with lines of half as many, and with a Fourier series that is smoother from one line to the next, each time with other random shifts. That changes the given tables of Seebeck coefficients and conductivities by 5% or less, with a coefficient's size taken as at least 86 μV/K and at most 500. Any that it changes by over 5%, or doesn't give, is null, as is an axis's coefficient wherever its conductivity is. So is any mass or power factor that rests on one, or itself changes by over 10%, or whose best doping isn't settled.", "The highest power factor is sought among the dopings of 10¹⁷ to 10²¹ per cm³ that give the coefficient the carriers' own sign, and leave the Fermi level within 0.5 eV of the gap. At 600 and 900 K it is still rising at one of those limits."]}, "run_times": {"this_property": ["r²SCAN+SOC single point with band energies, 2 runs (44 atoms, 24 k-points): 58 s (bands at 32 k-points) and 2.2 min (bands at 130 k-points) on 16 vCPUs (Intel Xeon).", "r²SCAN+SOC single point with band energies, 2 runs (44 atoms, 24 k-points, bands at 124 k-points): 1.9 to 3.7 min each on 16 vCPUs (Intel Xeon).", "BoltzTraP2, band interpolation and Boltzmann transport, 3 runs (44 atoms, 20 bands): from 17 s to 21 s (both of those: 364 irreducible k-points) on 4 vCPUs (AMD EPYC), summing to 57 s.", "BoltzTraP2, band interpolation and search for valleys (44 atoms, 20 bands, 122 irreducible k-points): 2 s on 4 vCPUs (AMD EPYC).", "Together these used 2.4 vCPU-hours."]}}